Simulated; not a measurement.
{"material": "amorphous Ge₂₅Ga₁₃Se₆₂", "nominal_atomic_percent": {"Ga": 13.0, "Ge": 25.0, "Se": 62.0}, "how_its_cells_were_made": "A learned potential (a NEP) cooled 6 melts of about 100 atoms (starting temperature 1200 K) at 0.7 K/ps, under 0.3 GPa, and another, PET-MAD, annealed them. VASP, in r²SCAN+rVV10 without spin, then relaxed each glass's atoms and volume at 0 K. The melts were cooled under a load, which was chosen to bring six trial glasses near their measured densities. So fast a quench leaves more disorder than a real glass has, and the composition may really crystallise or unmix.", "cell": "Number 3 of 6. One cell's values scatter about the glass's.", "atoms_in_the_cell": {"Ga": 12, "Ge": 25, "Se": 61}, "structure": {"method": "A learned potential's quench, last relaxed in r²SCAN+rVV10 by our DFT code.", "cubic_cell_side_angstrom": 14.016, "positions_angstrom": {"Ga": [[0.71, 4.15, 7.24], [4.48, 7.31, 2.07], [11.9, 4.66, 12.34], [6.73, 8.91, 13.39], [4.75, 9.76, 5.03], [12.61, 9.7, 1.9], [8.19, 10.9, 6.78], [10.53, 0.77, 5.04], [7.23, 0.5, 0.71], [3.73, 4.98, 6.31], [8.4, 5.62, 12.53], [9.89, 7.59, 1.65]], "Ge": [[3.61, 5.28, 9.34], [11.07, 8.56, 12.36], [3.89, 13.12, 2.49], [7.0, 1.37, 4.2], [2.35, 8.61, 10.69], [8.33, 3.2, 7.14], [0.06, 12.07, 9.28], [6.57, 0.15, 7.59], [5.36, 12.45, 13.4], [12.82, 13.55, 2.72], [11.26, 4.37, 7.14], [7.4, 9.05, 3.09], [13.82, 10.65, 12.6], [1.97, 5.38, 3.72], [6.93, 11.57, 10.0], [13.09, 3.36, 4.3], [12.91, 0.64, 11.93], [4.65, 6.06, 12.75], [3.18, 0.86, 12.45], [11.46, 10.97, 4.77], [0.77, 2.98, 13.09], [9.68, 2.44, 13.01], [1.83, 11.15, 6.9], [10.68, 11.56, 10.71], [1.39, 11.47, 4.49]], "Se": [[10.42, 9.96, 6.59], [5.99, 0.55, 12.57], [10.39, 6.24, 11.3], [3.67, 9.74, 7.14], [12.22, 7.47, 1.28], [12.33, 13.13, 5.33], [2.79, 7.4, 12.84], [4.96, 9.31, 0.85], [9.0, 9.25, 14.02], [5.22, 6.09, 7.78], [10.82, 4.03, 0.53], [6.64, 12.23, 1.34], [4.44, 4.19, 11.28], [8.64, 12.69, 11.24], [9.19, 5.25, 7.91], [1.19, 12.15, 11.37], [11.23, 2.56, 11.18], [0.11, 5.22, 12.79], [5.53, 10.62, 11.8], [0.9, 1.91, 10.98], [2.88, 3.34, 8.06], [5.37, 5.39, 0.88], [10.47, 9.36, 10.06], [3.09, 12.67, 0.08], [1.67, 6.56, 9.41], [11.59, 1.89, 3.19], [0.17, 2.19, 5.98], [6.83, 10.99, 4.79], [5.56, 7.6, 4.26], [11.66, 11.62, 12.89], [1.48, 6.13, 5.96], [11.7, 5.16, 4.97], [10.48, 1.99, 7.18], [2.11, 7.3, 2.41], [7.71, 3.52, 4.91], [12.94, 4.78, 8.7], [5.21, 13.0, 9.13], [10.67, 11.1, 2.54], [6.65, 7.13, 11.71], [11.9, 13.03, 9.21], [13.13, 1.73, 0.24], [7.19, 9.71, 8.62], [0.32, 4.19, 2.51], [6.87, 2.25, 8.69], [1.61, 13.3, 7.97], [0.46, 10.73, 0.84], [0.13, 10.01, 8.1], [9.58, 0.45, 0.16], [13.57, 9.78, 4.28], [1.34, 13.63, 3.5], [8.69, 13.17, 7.49], [13.94, 8.57, 11.54], [7.71, 3.37, 12.16], [8.72, 13.8, 3.88], [9.24, 7.68, 3.89], [8.85, 5.42, 0.9], [2.81, 2.55, 0.17], [6.11, 2.04, 2.14], [3.26, 10.65, 3.25], [3.92, 4.1, 4.13], [5.28, 0.46, 5.61]]}}, "density": {"method": "The volume that VASP's r²SCAN+rVV10 gave after the learned potential's quench.", "known_error": "It was about 4% under the measured density in 32 chalcogenide glasses and films.", "g_per_cm3": 4.51}, "thermal_conductivity": {"method": "Calculated by the harmonic theory of Allen and Feldman, in r²SCAN+rVV10 without spin, by our plane-wave PAW DFT code. That relaxed the cell's atoms again at its volume, to 0.003 eV/Å, and found its force constants by perturbation theory, at 420 eV and Γ. They were interpolated to 4×4×4 wavevectors, with the long-ranged forces of the Born charges. A mode's diffusivity sums its couplings to the others by the heat flux, and we gave that sum's delta function a Gaussian's standard deviation of 0.44 meV, which is four spacings of the lower half of the modes. The modes have Bose–Einstein statistics, and the structure is frozen at every temperature. Anharmonicity, the long free paths of sound waves, any electrons' heat and a film's interfaces are left out.", "known_error": "It usually reads low, and it failed its check on changes. For about 35 chalcogenide glasses and films at room temperature, it gave a median of about 0.75 of the measured value, and 0.6 to 1.15 for eight in ten. Most bulk selenides read about 0.7, as did Ge₂Sb₂Te₅, the best-measured film, while one laboratory's films and two Te-rich glasses mostly read high. It followed the changes among bulk Ge–Ga–Se glasses, but among like tellurides it did worse than assuming none. Other temperatures are unchecked, and many such glasses soften or crystallise below 600 K.", "at_300_k_w_per_m_k": 0.178, "along_x_y_and_z_at_300_k_w_per_m_k": [0.2, 0.139, 0.197], "by_temperature_w_per_m_k": {"100 K": 0.155, "150 K": 0.168, "200 K": 0.174, "250 K": 0.177, "300 K": 0.178, "400 K": 0.18, "500 K": 0.181, "600 K": 0.182}}, "dielectric_response": {"method": "Perturbation theory in r²SCAN+rVV10 by our DFT code, on one shifted k-point, with the ions' part from the harmonic modes at Γ. One soft mode can dominate that part in a cell.", "known_error": "These weren't checked against measurements, and defect levels in a quenched cell's gap can inflate them. In 99 chalcogenide cells the electronic constant was a median 6% above that of a method in VASP, and the static one 9%.", "electronic_dielectric_constant": 6.85, "static_dielectric_constant": 13.0, "mean_born_charges_e": {"Ga": 2.41, "Ge": 2.37, "Se": -1.44}}, "run_times": ["r²SCAN+rVV10 relaxation, perturbation theory with a field and Allen–Feldman sums in our DFT code (98 atoms): 3,168 s on 16 vCPUs (AMD EPYC)."]}